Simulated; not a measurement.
{"formula": "Y2Rh5As2", "space_group": "P4/mmm", "property": "Bader charges", "method": {"name": "r²SCAN, with Bader's analysis of the density", "program": "our DFT code", "known_error": "In our tests on over 100 crystals, our DFT code's and VASP's mean charges of an element differed by 0.01 e in the median, and by about 0.3 e at most, in perchlorates, where our DFT code's match a calculation with all the electrons."}, "notes": ["Sites are numbered by element in the order of the structure's list, and are given only where an element's atoms differ by 0.05 e or more.", "A Bader charge is not an oxidation state: in a salt it's usually smaller, and in an alloy it also counts how the atoms share the space.", "Our own script averages the atoms' charges, and gives any maximum of the density on a bond between two like atoms of a non-metal or metalloid to those atoms.", "Electrons between the atoms, as in an electride, count as an atom's unless the density has a maximum there."], "values": {"mean_charges_e": {"Y": 1.79, "Rh": -0.62, "As": -0.24}, "charges_of_unlike_sites_e": {"Y1": 1.71, "Y2": 1.86}, "mean_basin_volumes_Å3": {"Y": 14.0, "Rh": 18.5, "As": 16.6}}, "structure": {"cell": {"a": 4.18, "c": 8.798}, "sites": [["Y", "1a", 0, 0, 0], ["Y", "1b", 0, 0, 0.5], ["Rh", "1c", 0.5, 0.5, 0], ["Rh", "4i", 0, 0.5, 0.2308], ["As", "2h", 0.5, 0.5, 0.3541]], "relaxed_in": "r²SCAN", "starting_structure": "a calculated one from the Alexandria database"}, "ground_state": {"method": "r²SCAN", "program": "our DFT code", "energy_above_hull_meV_per_atom": 48, "magnetic_order": "none"}, "run_times": {"this_property": ["Our DFT code, r²SCAN single point with Bader charges (9 atoms, 576 k-points): 25 s on 4 vCPUs (AMD EPYC)."]}}